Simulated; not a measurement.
{"formula": "C2H10N2S4W", "space_group": "P2_12_12_1", "property": "electric field gradients and quadrupole couplings", "method": {"name": "r²SCAN+rVV10", "program": "dft", "known_error": "In our tests on 74 crystals, 83 quadrupole couplings of various elements lay typically 10% from the measured ones, and within 25% four times in five, though small ones can be far off."}, "notes": ["The gradients are for atoms at rest. Vzz is the tensor's principal value of largest size. A coupling is the size of eQVzz/h, for the isotope's tabulated quadrupole moment Q (Stone, IAEA, INDC(NDS)-0833, 2021). A site's number counts its element's sites in the structure's order.", "Spin–orbit coupling is left out, which can move the gradients at and beside W. In our tests it moved some heavy elements' by next to nothing, and Bi's in Bi₂Se₃ by over half.", "We haven't compared a gradient at W with measurement, so the known error doesn't cover it.", "Our tests had no ²H, and no ¹⁴N in a molecule. Where water or a CH₃, NH₃ or NH₄ group turns, a measured coupling is an average, and can be far smaller.", "The remaining notes are on the crystal's structure and ground state.", "In a crystal of molecules, the gap in r²SCAN+rVV10 was typically 35 to 45% narrower than by G₀W₀ in our tests."], "structure": {"cell": {"a": 8.625, "b": 9.264, "c": 11.662}, "sites": [["N", "4a", 0.0671, 0.0582, 0.1648], ["N", "4a", 0.0733, 0.9593, 0.6325], ["H", "4a", 0.0304, 0.5633, 0.2843], ["H", "4a", 0.0186, 0.491, 0.9185], ["H", "4a", 0.0342, 0.0272, 0.0828], ["H", "4a", 0.0323, 0.9328, 0.7132], ["H", "4a", 0.1133, 0.1608, 0.1619], ["H", "4a", 0.1201, 0.8686, 0.5939], ["H", "4a", 0.1132, 0.8546, 0.2322], ["H", "4a", 0.124, 0.1727, 0.6754], ["H", "4a", 0.2141, 0.9979, 0.2994], ["H", "4a", 0.2228, 0.1083, 0.5537], ["W", "4a", 0.228, 0.5487, 0.6036], ["C", "4a", 0.1776, 0.9538, 0.2171], ["C", "4a", 0.1864, 0.0803, 0.6405], ["S", "4a", 0.0028, 0.4379, 0.5936], ["S", "4a", 0.0873, 0.6122, 0.0853], ["S", "4a", 0.2465, 0.7108, 0.4664], ["S", "4a", 0.2501, 0.6549, 0.7705]], "relaxed_in": "r²SCAN+rVV10", "starting_structure": "a measured one from the Crystallography Open Database"}, "values": {"sites": {"N1": {"Vzz_1e21_V_per_m2": 1.84, "asymmetry": 0.27, "Vzz_axis": "towards a neighbouring C", "isotope": "14N", "quadrupole_coupling_size_MHz": 0.909, "highest_NQR_line_MHz": 0.743}, "N2": {"Vzz_1e21_V_per_m2": 1.89, "asymmetry": 0.25, "Vzz_axis": "towards a neighbouring C", "isotope": "14N", "quadrupole_coupling_size_MHz": 0.935, "highest_NQR_line_MHz": 0.759}, "H1": {"Vzz_1e21_V_per_m2": 2.92, "asymmetry": 0.04, "isotope": "2H", "quadrupole_coupling_size_MHz": 0.202, "highest_NQR_line_MHz": 0.154}, "H2": {"Vzz_1e21_V_per_m2": 2.83, "asymmetry": 0.03, "isotope": "2H", "quadrupole_coupling_size_MHz": 0.196, "highest_NQR_line_MHz": 0.148}, "H3": {"Vzz_1e21_V_per_m2": 2.67, "asymmetry": 0.03, "isotope": "2H", "quadrupole_coupling_size_MHz": 0.185, "highest_NQR_line_MHz": 0.14}, "H4": {"Vzz_1e21_V_per_m2": 2.75, "asymmetry": 0.04, "isotope": "2H", "quadrupole_coupling_size_MHz": 0.19, "highest_NQR_line_MHz": 0.144}, "H5": {"Vzz_1e21_V_per_m2": 2.89, "asymmetry": 0.05, "isotope": "2H", "quadrupole_coupling_size_MHz": 0.2, "highest_NQR_line_MHz": 0.152}, "H6": {"Vzz_1e21_V_per_m2": 2.77, "asymmetry": 0.04, "isotope": "2H", "quadrupole_coupling_size_MHz": 0.192, "highest_NQR_line_MHz": 0.146}, "H7": {"Vzz_1e21_V_per_m2": 2.69, "asymmetry": 0.08, "isotope": "2H", "quadrupole_coupling_size_MHz": 0.186, "highest_NQR_line_MHz": 0.143}, "H8": {"Vzz_1e21_V_per_m2": 2.65, "asymmetry": 0.08, "isotope": "2H", "quadrupole_coupling_size_MHz": 0.183, "highest_NQR_line_MHz": 0.141}, "H9": {"Vzz_1e21_V_per_m2": 2.64, "asymmetry": 0.06, "isotope": "2H", "quadrupole_coupling_size_MHz": 0.183, "highest_NQR_line_MHz": 0.14}, "H10": {"Vzz_1e21_V_per_m2": 2.63, "asymmetry": 0.07, "isotope": "2H", "quadrupole_coupling_size_MHz": 0.182, "highest_NQR_line_MHz": 0.14}, "W": {"Vzz_1e21_V_per_m2": 2.84, "asymmetry": 0.03}, "C1": {"Vzz_1e21_V_per_m2": 3.92, "asymmetry": 0.35}, "C2": {"Vzz_1e21_V_per_m2": 3.9, "asymmetry": 0.34}, "S1": {"Vzz_1e21_V_per_m2": -1.61, "asymmetry": 0.14, "isotope": "33S", "quadrupole_coupling_size_MHz": 2.7, "highest_NQR_line_MHz": 1.35}, "S2": {"Vzz_1e21_V_per_m2": -1.47, "asymmetry": 0.32, "isotope": "33S", "quadrupole_coupling_size_MHz": 2.47, "highest_NQR_line_MHz": 1.25}, "S3": {"Vzz_1e21_V_per_m2": 0.66, "asymmetry": 0.78, "isotope": "33S", "quadrupole_coupling_size_MHz": 1.11, "highest_NQR_line_MHz": 0.608}, "S4": {"Vzz_1e21_V_per_m2": -0.56, "asymmetry": 0.7, "isotope": "33S", "quadrupole_coupling_size_MHz": 0.939, "highest_NQR_line_MHz": 0.507}}}, "ground_state": {"method": "r²SCAN+rVV10", "program": "dft", "energy_above_hull_meV_per_atom": 51, "magnetic_order": "none"}, "notes_on_the_results": {"notes": ["By Löwdin's projections, N1's p orbital along the axis of Vzz holds 1.27 electrons, and the two across it 1.40 each on average; N2's p orbital along the axis of Vzz holds 1.27 electrons, and the two across it 1.40 each on average. These counts move charge from anions to cations, so they compare only between sites with like neighbours, and to about 0.03 electron. In our tests an imbalance of under 0.2 electron followed the gradient poorly."]}, "run_times": {"this_property": ["r²SCAN+rVV10 single point with electric field gradients (76 atoms, 54 k-points): 37 s on 16 vCPUs (Intel Xeon).", "r²SCAN+rVV10 single point (76 atoms, 54 k-points): 60 s on 16 vCPUs (Intel Xeon).", "Together these used 26 vCPU-minutes."]}}